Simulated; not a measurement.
{"material": "TiN on InP(001)", "family": "semiconductors under one contact", "design": {"semiconductor": "InP", "face": "(001)", "contact": "TiN"}, "name": "TiN on InP(001)", "semiconductor": "InP", "semiconductor_face": "(001)", "contact": "TiN", "contact_structure": "rock salt", "contact_space_group": "Fm-3m", "spin": "none, so any magnetic order is left out", "terminating_element": null, "segregated_element": null, "method": "Periodic cells of alternating semiconductor and contact, each with two interfaces and its own orientation of the contact, which takes the strain. The learned potential PET-MAD chose each cell's endings and arrangement. Our DFT code then relaxed all but the semiconductor's middle in r²SCAN (PAW, 480 eV). A barrier joins r²SCAN's Fermi level to the bulk's HSE06 band edges through the electrostatic potential in that middle, with spin–orbit coupling in the valence edge. It and the interface energy are means of the cell's two interfaces. The interface energy is against the bulk semiconductor and the strained contact, whose strain energy is the learned potential's, at the chemical potentials given, which are in the middle of any range that is left free, and against the pure element for any added atoms. That with no reservoir has each cell at the potentials that favour it least, of those that the two crystals allow. A relaxation has settled once its forces are under 0.12 eV/Å and the next step promises under 0.03 eV, or once they are under 0.35 eV/Å and two steps have gained under 0.03 eV.", "check_against_measurements": {"summary": "The calculated electron barriers were compared with 84 published values, for cleanly laid metals and a few silicides on 16 semiconductors, and their difference between two semiconductors under one contact was 0.42 eV off (root mean square), or 0.38 eV without two partly finished cases. Diamond, SiC, GaN and ZnO were then set aside, as their barriers had been 0.6 to 1.2 eV off in separate checks of changing the contact, and on the other eleven it was 0.30 eV off, against 0.58 eV for predicting none, with barriers that were 0.16 eV too low on average, and nearly 0.4 eV on ZnS, ZnTe and CdTe. The difference between two contacts on one III–V crystal was worse than predicting none, and so was that between two nitrides or other such compounds on Si or Ge. On Ge, counting a later comparison, six of the seven contacts that were calculated under 0.35 eV measure 0.49 to 0.60. The ordered alloys, InAs, GaSb, AlSb, AlP, BP, BAs, BeTe, CdSe, the polar faces of CdS, compound contacts on any of these but Si and Ge, hole barriers, interface energies and the effect of changing the face are unchecked.", "properties": {"electron barrier": {"bar": "missed, with an error in a change of 0.42 eV, against a bar of 0.40 and 1.50 for predicting no change, once two partly finished cases are counted", "least_change_taken_as_resolved": "0.45 eV"}}, "failed": {"a barrier's change between two contacts on one III–V crystal": "an error in a change of 0.22 eV, against a bar of 0.40 and 0.17 for predicting no change", "a barrier's change between two nitrides or other such compounds on Si or Ge": "an error in a change of 0.36 eV, against a bar of 0.40 and 0.26 for predicting no change"}}, "notes": ["every interface is clean and at 0 K; the search lets the outer 3 to 4 Å of each crystal mix, which for a reactive metal can take up most or all of the contact, as that may be only 11 Å thick", "the search is short and can miss the lowest arrangement, and the barriers have no image lowering or band bending", "the k-mesh is shifted to leave out the zone's centre, so states at a band's very edge aren't sampled; a negative barrier means that the Fermi level lies in the band, and its size is rough", "VASP supplied the band edges' small steps from the k-mesh to the true extrema, and the spin–orbit shift"], "caution": "Some of these results are doubtful; see the notes after them.", "electron_barrier_eV": 0.33, "hole_barrier_eV": 1.01, "hse06_band_gap_eV": 1.34, "interface_energy_J_per_m2": 1.42, "interface_energy_with_no_reservoir_J_per_m2": 1.59, "values_are": "means over the cells", "cells_without_a_result": 0, "barrier_standard_error_eV": 0.1, "barrier_standard_error_is": "from the 0.14 eV by which such a contact's cells usually scatter", "chemical_potentials_against_the_elements_eV": {"In": -0.38, "P": -0.38, "Ti": -1.95, "N": -1.95}, "cells": [{"contact_face": "(100)", "contact_strains_percent": [-1.4, -1.4], "area_angstrom2": 69.7, "formula": "In36N56P36Ti56", "electron_barrier_eV": 0.42, "hole_barrier_eV": 0.91, "interface_energy_J_per_m2": 1.46, "k_mesh": [4, 4, 1], "largest_force_eV_per_angstrom": 0.095, "relaxation_settled": true, "thickest_mixed_layer_angstrom": 0.0, "contact_atoms": 112, "contact_atoms_over_3.6_angstrom_from_the_semiconductors": 86, "structure_from_the_learned_potential": {"lattice_angstrom": [[8.349, 0.0, 0.0], [0.0, 8.349, 0.0], [-4.167, -4.161, 42.054]], "species": ["N", "N", "N", "N", "N", "Ti", "Ti", "N", "N", "N", "Ti", "Ti", "Ti", "Ti", "Ti", "Ti", "Ti", "Ti", "Ti", "Ti", "N", "N", "N", "N", "N", "N", "Ti", "Ti", "Ti", "Ti", "N", "N", "In", "In", "P", "P", "P", "P", "In", "In", "In", "In", "P", "P", "P", "P", "In", "In", "In", "In", "P", "P", "P", "P", "In", "In", "In", "In", "P", "P", "P", "P", "In", "In", "In", "In", "P", "P", "P", "P", "In", "In", "In", "In", "P", "P", "P", "P", "In", "In", "In", "In", "P", "P", "P", "P", "In", "In", "In", "In", "P", "P", "P", "P", "In", "In", "In", "In", "P", "P", "P", "P", "In", "In", "Ti", "N", "N", "Ti", "Ti", "Ti", "N", "N", "N", "N", "N", "N", "Ti", "Ti", "Ti", "Ti", "Ti", "Ti", "Ti", "Ti", "Ti", "Ti", "N", "Ti", "N", "N", "Ti", "N", "N", "N", "N", "N", "N", "N", "N", "N", "N", "N", "N", "N", "Ti", "Ti", "Ti", "Ti", "Ti", "Ti", "Ti", "Ti", "N", "N", "N", "N", "N", "N", "N", "N", "Ti", "Ti", "Ti", "Ti", "Ti", "Ti", "Ti", "Ti", "N", "N", "N", "N", "N", "N", "N", "N", "Ti", "Ti", "Ti", "Ti", "Ti", "Ti", "Ti", "Ti"], "cartesian_positions_angstrom": [[2.085, 8.344, -16.779], [2.086, 4.169, -16.753], [6.26, 4.169, -16.745], [6.26, 8.343, -16.736], [4.174, 2.083, -16.717], [4.174, 4.171, -16.782], [8.345, 4.171, -16.782], [8.347, 6.257, -16.718], [4.174, 6.257, -16.718], [8.347, 2.083, -16.717], [4.163, 8.345, -16.762], [0.006, 8.345, -16.762], [6.259, 2.081, -16.761], [2.084, 2.073, -16.763], [6.258, 6.259, -16.76], [2.084, 6.268, -16.763], [6.26, 8.344, -14.744], [2.087, 8.345, -14.741], [2.086, 4.169, -14.745], [6.26, 4.169, -14.738], [4.173, 4.171, -14.646], [8.348, 4.171, -14.646], [2.087, 2.105, -14.637], [2.087, 6.24, -14.636], [6.261, 2.091, -14.606], [6.262, 6.254, -14.606], [8.343, 2.127, -14.573], [4.177, 2.126, -14.57], [8.344, 6.213, -14.57], [4.177, 6.214, -14.569], [4.182, 8.346, -14.593], [8.34, 8.346, -14.592], [0.597, 8.347, -12.22], [3.554, 8.347, -12.214], [4.198, 2.375, -11.869], [4.199, 5.972, -11.87], [8.325, 5.968, -11.868], [8.326, 2.378, -11.866], [6.259, 2.148, -10.381], [6.259, 6.197, -10.379], [2.087, 2.284, -10.345], [2.086, 6.06, -10.348], [2.084, 8.346, -8.995], [6.265, 8.347, -8.944], [6.263, 4.171, -8.802], [2.087, 4.172, -8.686], [4.217, 4.174, -7.303], [4.163, 8.349, -7.467], [-0.042, 4.174, -7.302], [0.009, 8.349, -7.461], [4.176, 6.298, -5.908], [4.176, 2.048, -5.907], [0.0, 6.296, -5.905], [0.0, 2.05, -5.905], [6.262, 2.087, -4.428], [6.262, 6.262, -4.428], [2.087, 2.087, -4.428], [2.087, 6.262, -4.428], [6.262, 4.174, -2.952], [6.262, 0.0, -2.952], [2.087, 4.174, -2.952], [2.087, 0.0, -2.952], [0.0, 8.349, -1.476], [0.0, 4.174, -1.476], [4.174, 8.349, -1.476], [4.174, 4.174, -1.476], [0.0, 2.087, 0.0], [0.0, 6.262, 0.0], [4.174, 2.087, 0.0], [4.174, 6.262, 0.0], [2.087, 6.262, 1.476], [2.087, 2.087, 1.476], [6.262, 6.262, 1.476], [6.262, 2.087, 1.476], [2.087, 0.0, 2.952], [2.087, 4.174, 2.952], [6.262, 0.0, 2.952], [6.262, 4.174, 2.952], [4.174, 4.174, 4.428], [4.174, 8.349, 4.428], [0.0, 4.174, 4.428], [0.0, 0.0, 4.428], [4.211, 6.262, 5.906], [4.211, 2.086, 5.906], [-0.036, 6.262, 5.907], [-0.035, 2.086, 5.907], [6.261, 2.096, 7.463], [6.261, 6.255, 7.463], [2.087, 2.045, 7.304], [2.087, 6.305, 7.304], [2.087, 4.174, 8.688], [2.089, 8.349, 8.804], [6.262, 8.349, 8.946], [6.262, 4.174, 8.989], [0.196, 4.172, 10.347], [3.976, 4.175, 10.346], [0.063, 8.347, 10.382], [4.113, 8.35, 10.384], [0.285, 6.283, 11.871], [0.286, 2.062, 11.871], [3.882, 6.285, 11.871], [3.886, 2.066, 11.872], [6.261, 2.701, 12.225], [6.259, 5.651, 12.229], [4.132, 2.087, 14.578], [6.263, 2.085, 14.6], [6.263, 6.274, 14.6], [0.046, 2.086, 14.58], [4.131, 6.271, 14.579], [0.047, 6.271, 14.583], [0.009, 0.005, 14.613], [4.17, 0.006, 14.613], [4.157, 4.18, 14.644], [0.023, 4.18, 14.647], [2.089, 2.093, 14.651], [2.089, 6.267, 14.651], [2.088, 0.004, 14.745], [2.088, 4.178, 14.753], [6.264, 4.179, 14.751], [6.264, 0.004, 14.753], [8.34, 4.179, 16.772], [4.185, 4.179, 16.771], [4.177, 0.005, 16.768], [-0.001, 0.005, 16.768], [6.262, 2.1, 16.77], [6.262, 6.258, 16.771], [4.176, 2.091, 16.724], [2.088, 2.089, 16.789], [4.176, 6.267, 16.724], [0.002, 2.091, 16.725], [2.088, 6.267, 16.79], [0.002, 6.267, 16.726], [6.263, 0.004, 16.744], [2.089, 0.004, 16.751], [2.089, 4.178, 16.76], [6.263, 4.178, 16.785], [0.003, 4.18, 18.916], [6.264, 2.092, 18.904], [0.002, 0.005, 18.909], [6.264, 6.268, 18.905], [4.177, 4.18, 18.916], [2.09, 2.092, 18.919], [4.178, 0.005, 18.909], [2.09, 6.267, 18.919], [4.174, 6.269, 18.871], [2.089, 4.18, 18.87], [4.174, 2.092, 18.871], [2.089, 0.006, 18.863], [0.004, 6.269, 18.871], [6.263, 4.18, 18.871], [0.004, 2.092, 18.872], [6.263, 0.006, 18.854], [6.266, 4.18, 21.03], [4.179, 2.093, 21.03], [6.266, 0.006, 21.023], [4.179, 6.267, 21.03], [2.091, 4.18, 21.038], [0.004, 2.094, 21.03], [2.091, 0.006, 21.03], [0.004, 6.268, 21.03], [2.09, 6.268, 21.033], [0.003, 4.181, 21.035], [2.09, 2.095, 21.033], [0.002, 0.007, 21.03], [6.265, 6.269, 21.029], [4.177, 4.181, 21.035], [6.265, 2.094, 21.028], [4.178, 0.007, 21.03], [4.179, 4.182, 23.156], [2.092, 2.095, 23.152], [4.179, 0.007, 23.142], [2.092, 6.268, 23.152], [0.006, 4.182, 23.156], [6.266, 2.094, 23.145], [0.004, 0.007, 23.142], [6.266, 6.269, 23.145], [0.005, 6.272, 23.192], [6.265, 4.182, 23.193], [0.005, 2.093, 23.192], [6.265, 0.008, 23.194], [4.177, 6.272, 23.193], [2.091, 4.183, 23.211], [4.177, 2.093, 23.192], [2.091, 0.008, 23.201]]}, "structure_relaxed_in_r2scan": {"lattice_angstrom": [[8.349, 0.0, 0.0], [0.0, 8.349, 0.0], [-4.171, -4.168, 42.136]], "species": ["N", "N", "N", "N", "N", "Ti", "Ti", "N", "N", "N", "Ti", "Ti", "Ti", "Ti", "Ti", "Ti", "Ti", "Ti", "Ti", "Ti", "N", "N", "N", "N", "N", "N", "Ti", "Ti", "Ti", "Ti", "N", "N", "In", "In", "P", "P", "P", "P", "In", "In", "In", "In", "P", "P", "P", "P", "In", "In", "In", "In", "P", "P", "P", "P", "In", "In", "In", "In", "P", "P", "P", "P", "In", "In", "In", "In", "P", "P", "P", "P", "In", "In", "In", "In", "P", "P", "P", "P", "In", "In", "In", "In", "P", "P", "P", "P", "In", "In", "In", "In", "P", "P", "P", "P", "In", "In", "In", "In", "P", "P", "P", "P", "In", "In", "Ti", "N", "N", "Ti", "Ti", "Ti", "N", "N", "N", "N", "N", "N", "Ti", "Ti", "Ti", "Ti", "Ti", "Ti", "Ti", "Ti", "Ti", "Ti", "N", "Ti", "N", "N", "Ti", "N", "N", "N", "N", "N", "N", "N", "N", "N", "N", "N", "N", "N", "Ti", "Ti", "Ti", "Ti", "Ti", "Ti", "Ti", "Ti", "N", "N", "N", "N", "N", "N", "N", "N", "Ti", "Ti", "Ti", "Ti", "Ti", "Ti", "Ti", "Ti", "N", "N", "N", "N", "N", "N", "N", "N", "Ti", "Ti", "Ti", "Ti", "Ti", "Ti", "Ti", "Ti"], "cartesian_positions_angstrom": [[2.086, 8.346, -16.8], [2.086, 4.172, -16.788], [6.26, 4.172, -16.783], [6.26, 8.346, -16.774], [4.174, 2.085, -16.765], [4.168, 4.172, -16.773], [8.353, 4.172, -16.773], [8.347, 6.258, -16.765], [4.174, 6.258, -16.765], [8.347, 2.085, -16.765], [4.158, 8.346, -16.734], [0.014, 8.346, -16.734], [6.261, 2.068, -16.746], [2.086, 2.065, -16.752], [6.26, 6.276, -16.746], [2.086, 6.278, -16.751], [6.26, 8.346, -14.724], [2.086, 8.346, -14.722], [2.086, 4.172, -14.731], [6.26, 4.172, -14.722], [4.172, 4.172, -14.658], [8.349, 4.172, -14.658], [2.086, 2.095, -14.635], [2.086, 6.248, -14.635], [6.26, 2.087, -14.616], [6.26, 6.256, -14.616], [8.339, 2.15, -14.594], [4.182, 2.15, -14.594], [8.34, 6.193, -14.594], [4.182, 6.193, -14.594], [4.182, 8.346, -14.601], [8.339, 8.346, -14.601], [0.576, 8.347, -12.2], [3.595, 8.347, -12.2], [4.2, 2.392, -11.884], [4.2, 5.952, -11.884], [8.321, 5.952, -11.884], [8.321, 2.392, -11.884], [6.261, 2.146, -10.39], [6.261, 6.2, -10.389], [2.086, 2.298, -10.368], [2.086, 6.048, -10.367], [2.087, 8.348, -9.016], [6.261, 8.348, -8.951], [6.261, 4.173, -8.821], [2.087, 4.173, -8.695], [4.224, 4.174, -7.311], [4.161, 8.348, -7.471], [-0.05, 4.174, -7.311], [0.012, 8.348, -7.471], [4.175, 6.299, -5.909], [4.175, 2.048, -5.909], [-0.001, 6.299, -5.909], [-0.001, 2.048, -5.909], [6.262, 2.087, -4.428], [6.262, 6.262, -4.428], [2.087, 2.087, -4.428], [2.087, 6.262, -4.428], [6.262, 4.174, -2.952], [6.262, 0.0, -2.952], [2.087, 4.174, -2.952], [2.087, 0.0, -2.952], [0.0, 8.349, -1.476], [0.0, 4.174, -1.476], [4.174, 8.349, -1.476], [4.174, 4.174, -1.476], [0.0, 2.087, 0.0], [0.0, 6.262, 0.0], [4.174, 2.087, 0.0], [4.174, 6.262, 0.0], [2.087, 6.262, 1.476], [2.087, 2.087, 1.476], [6.262, 6.262, 1.476], [6.262, 2.087, 1.476], [2.087, 0.0, 2.952], [2.087, 4.174, 2.952], [6.262, 0.0, 2.952], [6.262, 4.174, 2.952], [4.174, 4.174, 4.428], [4.174, 8.349, 4.428], [0.0, 4.174, 4.428], [0.0, 0.0, 4.428], [4.213, 6.262, 5.907], [4.213, 2.087, 5.907], [-0.038, 6.262, 5.907], [-0.038, 2.087, 5.907], [6.262, 2.101, 7.468], [6.262, 6.25, 7.468], [2.088, 2.039, 7.307], [2.088, 6.313, 7.307], [2.088, 4.176, 8.69], [2.088, 8.35, 8.815], [6.263, 8.35, 8.946], [6.263, 4.176, 9.013], [0.214, 4.177, 10.362], [3.963, 4.176, 10.362], [0.062, 8.351, 10.383], [4.114, 8.351, 10.383], [0.309, 6.292, 11.878], [0.309, 2.062, 11.878], [3.868, 6.291, 11.878], [3.868, 2.062, 11.878], [6.263, 2.667, 12.193], [6.263, 5.686, 12.192], [4.11, 2.082, 14.585], [6.263, 2.082, 14.592], [6.263, 6.274, 14.592], [0.068, 2.082, 14.585], [4.11, 6.274, 14.585], [0.068, 6.274, 14.585], [0.004, 0.003, 14.607], [4.174, 0.003, 14.607], [4.165, 4.178, 14.626], [0.013, 4.178, 14.625], [2.089, 2.092, 14.649], [2.089, 6.264, 14.649], [2.089, 0.004, 14.713], [2.089, 4.178, 14.722], [6.263, 4.178, 14.713], [6.264, 0.003, 14.715], [8.332, 4.178, 16.742], [4.196, 4.178, 16.742], [4.193, 0.004, 16.737], [-0.015, 0.004, 16.737], [6.264, 2.106, 16.724], [6.264, 6.25, 16.724], [4.175, 2.09, 16.755], [2.089, 2.096, 16.763], [4.175, 6.266, 16.755], [0.003, 2.09, 16.755], [2.089, 6.26, 16.763], [0.003, 6.266, 16.755], [6.264, 0.003, 16.764], [2.089, 0.004, 16.773], [2.089, 4.178, 16.778], [6.264, 4.178, 16.79], [0.006, 4.178, 18.912], [6.264, 2.087, 18.902], [0.001, 0.004, 18.906], [6.264, 6.27, 18.902], [4.172, 4.178, 18.912], [2.089, 2.092, 18.914], [4.177, 0.004, 18.906], [2.089, 6.264, 18.914], [4.167, 6.274, 18.92], [2.089, 4.178, 18.95], [4.167, 2.082, 18.92], [2.089, 0.004, 18.956], [0.011, 6.274, 18.92], [6.264, 4.178, 18.955], [0.011, 2.082, 18.92], [6.264, 0.004, 18.945], [6.264, 4.178, 21.062], [4.179, 2.094, 21.062], [6.264, 0.004, 21.058], [4.179, 6.263, 21.062], [2.089, 4.178, 21.066], [-0.001, 2.094, 21.062], [2.089, 0.004, 21.062], [-0.001, 6.263, 21.062], [2.089, 6.263, 21.061], [-0.01, 4.178, 21.062], [2.089, 2.093, 21.061], [-0.0, 0.004, 21.064], [6.264, 6.254, 21.063], [4.188, 4.178, 21.062], [6.264, 2.103, 21.063], [4.179, 0.004, 21.064], [4.172, 4.178, 23.224], [2.089, 2.091, 23.22], [4.177, 0.004, 23.211], [2.089, 6.265, 23.22], [0.006, 4.178, 23.224], [6.264, 2.086, 23.213], [0.001, 0.004, 23.211], [6.264, 6.27, 23.213], [0.011, 6.274, 23.205], [6.264, 4.178, 23.17], [0.011, 2.082, 23.204], [6.264, 0.004, 23.174], [4.168, 6.274, 23.205], [2.089, 4.178, 23.179], [4.168, 2.082, 23.205], [2.089, 0.004, 23.168]]}}, {"contact_face": "(100)", "contact_strains_percent": [-1.4, -1.4], "area_angstrom2": 87.1, "formula": "In40N69P45Ti70", "electron_barrier_eV": 0.24, "hole_barrier_eV": 1.1, "interface_energy_J_per_m2": 1.38, "rough_electron_barriers_at_the_semiconductors_upper_and_lower_faces_from_the_field_in_its_middle_eV": [0.1, 0.38], "k_mesh": [4, 4, 1], "largest_force_eV_per_angstrom": 0.117, "relaxation_settled": true, "thickest_mixed_layer_angstrom": 0.0, "contact_atoms": 139, "contact_atoms_over_3.6_angstrom_from_the_semiconductors": 103, "structure_from_the_learned_potential": {"lattice_angstrom": [[4.174, 8.349, 0.0], [-8.349, 4.174, 0.0], [1.468, -0.206, 41.194]], "species": ["N", "N", "N", "N", "Ti", "Ti", "Ti", "Ti", "N", "N", "Ti", "Ti", "Ti", "Ti", "N", "N", "N", "N", "Ti", "Ti", "Ti", "Ti", "Ti", "Ti", "N", "N", "N", "N", "N", "N", "Ti", "Ti", "Ti", "Ti", "N", "N", "Ti", "Ti", "N", "N", "P", "P", "P", "P", "P", "In", "In", "In", "In", "In", "P", "P", "P", "P", "P", "In", "In", "In", "In", "In", "P", "P", "P", "P", "P", "In", "In", "In", "In", "In", "P", "P", "P", "P", "P", "In", "In", "In", "In", "In", "P", "P", "P", "P", "P", "In", "In", "In", "In", "In", "P", "P", "P", "P", "P", "In", "In", "In", "In", "In", "P", "P", "P", "P", "P", "In", "In", "In", "In", "In", "P", "P", "P", "P", "P", "In", "In", "In", "In", "In", "P", "P", "P", "P", "P", "N", "N", "N", "N", "N", "N", "N", "Ti", "Ti", "Ti", "Ti", "Ti", "Ti", "N", "N", "Ti", "Ti", "Ti", "Ti", "Ti", "Ti", "Ti", "Ti", "Ti", "Ti", "Ti", "N", "N", "N", "N", "N", "N", "Ti", "Ti", "N", "N", "N", "N", "Ti", "N", "N", "N", "N", "N", "N", "N", "N", "N", "N", "Ti", "Ti", "Ti", "Ti", "Ti", "Ti", "Ti", "Ti", "Ti", "Ti", "N", "N", "N", "N", "N", "N", "N", "N", "N", "N", "Ti", "Ti", "Ti", "Ti", "Ti", "Ti", "Ti", "Ti", "Ti", "Ti", "N", "N", "N", "N", "N", "N", "N", "N", "N", "N", "Ti", "Ti", "Ti", "Ti", "Ti", "Ti", "Ti", "Ti", "Ti", "Ti"], "cartesian_positions_angstrom": [[-2.71, 3.96, -16.42], [-5.645, 4.373, -16.42], [-2.296, 6.872, -16.404], [-1.885, 9.809, -16.404], [-3.979, 5.643, -16.456], [-4.381, 2.692, -16.456], [-0.616, 8.121, -16.44], [-3.57, 8.562, -16.438], [1.038, 9.376, -16.372], [-5.22, 7.305, -16.371], [-1.461, 2.268, -16.422], [-6.899, 6.068, -16.42], [-3.174, 11.484, -16.412], [-1.011, 5.2, -16.415], [0.631, 6.46, -16.345], [-4.812, 10.221, -16.344], [-0.215, 0.624, -16.344], [0.208, 3.534, -16.344], [2.293, 7.713, -16.369], [1.87, 4.797, -16.368], [-5.632, 4.376, -14.437], [-2.725, 3.956, -14.437], [-2.304, 6.87, -14.39], [-1.879, 9.812, -14.39], [-0.665, 8.129, -14.359], [-3.517, 8.556, -14.358], [-1.532, 2.292, -14.316], [-6.825, 6.044, -14.316], [-3.961, 5.597, -14.293], [-4.395, 2.738, -14.295], [0.993, 9.393, -14.244], [-5.176, 7.29, -14.24], [0.598, 6.466, -14.199], [-4.78, 10.218, -14.198], [-3.119, 11.499, -14.219], [-1.062, 5.186, -14.22], [-0.204, 0.645, -14.188], [0.196, 3.516, -14.185], [1.868, 4.78, -14.167], [2.3, 7.73, -14.168], [-0.007, 2.087, -11.936], [-4.299, 7.377, -11.705], [0.12, 9.305, -11.708], [0.108, 7.061, -11.633], [-4.282, 9.622, -11.636], [-2.012, 1.957, -10.406], [-2.125, 6.484, -10.374], [-2.053, 10.212, -10.379], [-6.348, 6.383, -10.406], [2.088, 6.258, -10.169], [-2.149, 4.209, -9.082], [-6.2, 4.134, -9.079], [2.207, 8.362, -8.738], [1.967, 4.153, -8.74], [-2.086, 8.35, -8.651], [0.078, 8.358, -7.31], [-4.174, 4.174, -7.503], [-4.253, 8.338, -7.312], [0.155, -0.009, -7.396], [-0.156, 4.18, -7.396], [-4.162, 2.14, -5.915], [-4.186, 6.207, -5.916], [-4.162, 10.45, -5.888], [0.001, 2.085, -5.918], [-0.011, 6.243, -5.888], [2.087, 6.262, -4.428], [-2.087, 2.087, -4.428], [-2.087, 6.262, -4.428], [-2.087, 10.436, -4.428], [-6.262, 6.262, -4.428], [2.087, 8.349, -2.952], [-2.087, 4.174, -2.952], [-2.087, 8.349, -2.952], [-6.262, 4.174, -2.952], [2.087, 4.174, -2.952], [-4.174, 8.349, -1.476], [0.0, 0.0, -1.476], [0.0, 4.174, -1.476], [0.0, 8.349, -1.476], [-4.174, 4.174, -1.476], [-4.174, 10.436, 0.0], [0.0, 2.087, 0.0], [0.0, 6.262, 0.0], [-4.174, 2.087, 0.0], [-4.174, 6.262, 0.0], [-2.087, 6.262, 1.476], [-2.087, 10.436, 1.476], [-6.262, 6.262, 1.476], [2.087, 6.262, 1.476], [-2.087, 2.087, 1.476], [-2.087, 8.349, 2.952], [-6.262, 4.174, 2.952], [2.087, 4.174, 2.952], [2.087, 8.349, 2.952], [-2.087, 4.174, 2.952], [0.0, 4.174, 4.428], [0.0, 8.349, 4.428], [-4.174, 4.174, 4.428], [-4.174, 8.349, 4.428], [0.0, 0.0, 4.428], [0.065, 6.238, 5.926], [-4.133, 2.091, 5.896], [-4.214, 6.256, 5.896], [-4.239, 10.459, 5.924], [0.0, 2.087, 5.921], [-6.277, 6.402, 7.409], [2.088, 6.263, 7.525], [-2.073, 1.949, 7.409], [-2.083, 6.114, 7.283], [-2.092, 10.586, 7.281], [-2.087, 8.35, 8.44], [-6.262, 4.327, 8.833], [-2.088, 4.022, 8.835], [2.047, 4.203, 9.101], [2.127, 8.322, 9.101], [-3.942, 8.392, 10.139], [-0.233, 8.302, 10.139], [-4.177, 4.172, 10.312], [-0.164, 4.092, 10.54], [-8.184, 4.254, 10.541], [-3.338, 6.351, 11.55], [-0.84, 10.342, 11.554], [-1.094, 6.314, 11.582], [-3.084, 10.38, 11.583], [0.001, 2.085, 12.429], [-5.028, 8.742, 14.051], [0.853, 7.944, 14.052], [-2.088, 8.344, 14.101], [-5.429, 5.822, 14.104], [-2.92, 2.516, 14.104], [3.737, 7.524, 14.105], [0.436, 4.989, 14.105], [-3.741, 7.048, 14.093], [-0.435, 9.637, 14.094], [-3.366, 10.014, 14.116], [-0.81, 6.673, 14.115], [-6.63, 7.536, 14.159], [2.452, 9.147, 14.161], [-5.87, 2.953, 14.205], [-2.48, 5.383, 14.205], [-7.053, 4.542, 14.189], [-1.295, 3.794, 14.188], [-4.175, 4.167, 14.248], [2.087, 6.255, 14.254], [-2.089, 8.343, 16.249], [-2.907, 2.484, 16.256], [0.412, 4.982, 16.255], [3.76, 7.528, 16.257], [-5.445, 5.853, 16.258], [-4.993, 8.745, 16.263], [0.814, 7.94, 16.261], [-6.674, 7.51, 16.219], [2.5, 9.174, 16.218], [-3.753, 7.082, 16.224], [-0.421, 9.602, 16.223], [-1.254, 3.748, 16.234], [-7.095, 4.586, 16.237], [-2.491, 5.433, 16.295], [-1.688, 11.252, 16.298], [-3.348, 10.01, 16.242], [-0.826, 6.673, 16.24], [2.087, 6.255, 16.246], [-4.175, 4.167, 16.254], [-0.0, 2.081, 16.337], [-2.504, 5.42, 18.413], [-2.922, 2.496, 18.395], [0.836, 7.925, 18.395], [0.42, 5.002, 18.398], [-5.427, 5.838, 18.399], [-1.672, 11.264, 18.417], [-2.088, 8.342, 18.397], [0.0, 2.08, 18.408], [-4.593, 11.681, 18.403], [-5.01, 8.759, 18.402], [-7.099, 4.586, 18.365], [-3.34, 10.01, 18.367], [-3.756, 7.094, 18.361], [-4.176, 4.169, 18.372], [2.5, 9.178, 18.352], [2.087, 6.256, 18.356], [-6.677, 7.509, 18.355], [-0.422, 9.593, 18.36], [-0.837, 6.677, 18.363], [-1.252, 3.752, 18.361], [-4.174, 4.168, 20.521], [-0.416, 9.594, 20.516], [-0.832, 6.673, 20.517], [-1.249, 3.75, 20.516], [-7.096, 4.585, 20.527], [-3.341, 10.012, 20.531], [-3.758, 7.091, 20.52], [2.507, 9.176, 20.515], [2.091, 6.255, 20.525], [-6.677, 7.509, 20.522], [-4.591, 11.681, 20.534], [-5.01, 8.762, 20.531], [-5.426, 5.84, 20.528], [-1.672, 11.266, 20.529], [0.836, 7.925, 20.521], [0.42, 5.006, 20.527], [0.001, 2.082, 20.522], [-2.089, 8.344, 20.522], [-2.505, 5.422, 20.522], [-2.923, 2.498, 20.521], [-1.672, 11.267, 22.646], [-2.087, 8.345, 22.63], [-2.503, 5.422, 22.625], [-2.92, 2.498, 22.624], [-4.59, 11.682, 22.663], [-5.008, 8.762, 22.662], [-5.427, 5.841, 22.641], [0.839, 7.924, 22.628], [0.424, 5.002, 22.643], [0.004, 2.08, 22.637], [2.092, 6.255, 22.702], [-6.677, 7.511, 22.694], [-7.099, 4.588, 22.696], [-3.344, 10.017, 22.705], [-0.832, 6.673, 22.678], [-1.249, 3.752, 22.679], [2.507, 9.176, 22.684], [-3.758, 7.097, 22.685], [-4.177, 4.172, 22.68], [-0.418, 9.598, 22.679]]}, "structure_relaxed_in_r2scan": {"lattice_angstrom": [[4.174, 8.349, 0.0], [-8.349, 4.174, 0.0], [1.462, -0.207, 41.178]], "species": ["N", "N", "N", "N", "Ti", "Ti", "Ti", "Ti", "N", "N", "Ti", "Ti", "Ti", "Ti", "N", "N", "N", "N", "Ti", "Ti", "Ti", "Ti", "Ti", "Ti", "N", "N", "N", "N", "N", "N", "Ti", "Ti", "Ti", "Ti", "N", "N", "Ti", "Ti", "N", "N", "P", "P", "P", "P", "P", "In", "In", "In", "In", "In", "P", "P", "P", "P", "P", "In", "In", "In", "In", "In", "P", "P", "P", "P", "P", "In", "In", "In", "In", "In", "P", "P", "P", "P", "P", "In", "In", "In", "In", "In", "P", "P", "P", "P", "P", "In", "In", "In", "In", "In", "P", "P", "P", "P", "P", "In", "In", "In", "In", "In", "P", "P", "P", "P", "P", "In", "In", "In", "In", "In", "P", "P", "P", "P", "P", "In", "In", "In", "In", "In", "P", "P", "P", "P", "P", "N", "N", "N", "N", "N", "N", "N", "Ti", "Ti", "Ti", "Ti", "Ti", "Ti", "N", "N", "Ti", "Ti", "Ti", "Ti", "Ti", "Ti", "Ti", "Ti", "Ti", "Ti", "Ti", "N", "N", "N", "N", "N", "N", "Ti", "Ti", "N", "N", "N", "N", "Ti", "N", "N", "N", "N", "N", "N", "N", "N", "N", "N", "Ti", "Ti", "Ti", "Ti", "Ti", "Ti", "Ti", "Ti", "Ti", "Ti", "N", "N", "N", "N", "N", "N", "N", "N", "N", "N", "Ti", "Ti", "Ti", "Ti", "Ti", "Ti", "Ti", "Ti", "Ti", "Ti", "N", "N", "N", "N", "N", "N", "N", "N", "N", "N", "Ti", "Ti", "Ti", "Ti", "Ti", "Ti", "Ti", "Ti", "Ti", "Ti"], "cartesian_positions_angstrom": [[-2.709, 3.959, -16.396], [-5.645, 4.375, -16.396], [-2.292, 6.879, -16.393], [-1.888, 9.806, -16.392], [-3.981, 5.65, -16.424], [-4.375, 2.685, -16.432], [-0.608, 8.118, -16.41], [-3.573, 8.565, -16.412], [1.043, 9.379, -16.382], [-5.221, 7.306, -16.384], [-1.455, 2.258, -16.398], [-6.898, 6.077, -16.398], [-3.174, 11.485, -16.39], [-1.003, 5.2, -16.395], [0.632, 6.457, -16.365], [-4.813, 10.226, -16.363], [-0.214, 0.619, -16.352], [0.208, 3.541, -16.355], [2.284, 7.711, -16.358], [1.882, 4.798, -16.346], [-5.638, 4.375, -14.401], [-2.717, 3.96, -14.404], [-2.31, 6.874, -14.368], [-1.87, 9.809, -14.367], [-0.662, 8.127, -14.361], [-3.518, 8.556, -14.365], [-1.519, 2.29, -14.328], [-6.835, 6.044, -14.331], [-3.958, 5.598, -14.293], [-4.395, 2.736, -14.299], [0.988, 9.397, -14.238], [-5.169, 7.285, -14.234], [0.596, 6.468, -14.195], [-4.776, 10.214, -14.196], [-3.119, 11.495, -14.226], [-1.06, 5.189, -14.231], [-0.217, 0.643, -14.182], [0.212, 3.518, -14.185], [1.872, 4.783, -14.183], [2.297, 7.727, -14.191], [-0.001, 2.081, -11.947], [-4.281, 7.392, -11.721], [0.107, 9.297, -11.722], [0.1, 7.055, -11.643], [-4.276, 9.633, -11.643], [-2.006, 1.944, -10.411], [-2.116, 6.475, -10.372], [-2.06, 10.215, -10.374], [-6.344, 6.397, -10.41], [2.087, 6.259, -10.175], [-2.154, 4.202, -9.082], [-6.196, 4.14, -9.082], [2.21, 8.358, -8.742], [1.964, 4.16, -8.743], [-2.088, 8.346, -8.664], [0.078, 8.356, -7.32], [-4.175, 4.173, -7.5], [-4.253, 8.339, -7.32], [0.159, -0.007, -7.401], [-0.158, 4.178, -7.402], [-4.164, 2.135, -5.917], [-4.185, 6.21, -5.917], [-4.162, 10.451, -5.89], [-0.0, 2.086, -5.917], [-0.012, 6.244, -5.89], [2.087, 6.262, -4.428], [-2.087, 2.087, -4.428], [-2.087, 6.262, -4.428], [-2.087, 10.436, -4.428], [-6.262, 6.262, -4.428], [2.087, 8.349, -2.952], [-2.087, 4.174, -2.952], [-2.087, 8.349, -2.952], [-6.262, 4.174, -2.952], [2.087, 4.174, -2.952], [-4.174, 8.349, -1.476], [0.0, 0.0, -1.476], [0.0, 4.174, -1.476], [0.0, 8.349, -1.476], [-4.174, 4.174, -1.476], [-4.174, 10.436, 0.0], [0.0, 2.087, 0.0], [0.0, 6.262, 0.0], [-4.174, 2.087, 0.0], [-4.174, 6.262, 0.0], [-2.087, 6.262, 1.476], [-2.087, 10.436, 1.476], [-6.262, 6.262, 1.476], [2.087, 6.262, 1.476], [-2.087, 2.087, 1.476], [-2.087, 8.349, 2.952], [-6.262, 4.174, 2.952], [2.087, 4.174, 2.952], [2.087, 8.349, 2.952], [-2.087, 4.174, 2.952], [0.0, 4.174, 4.428], [0.0, 8.349, 4.428], [-4.174, 4.174, 4.428], [-4.174, 8.349, 4.428], [0.0, 0.0, 4.428], [0.061, 6.242, 5.92], [-4.136, 2.091, 5.895], [-4.213, 6.258, 5.895], [-4.236, 10.455, 5.92], [-0.0, 2.087, 5.922], [-6.274, 6.403, 7.418], [2.087, 6.261, 7.519], [-2.075, 1.945, 7.418], [-2.083, 6.111, 7.287], [-2.092, 10.586, 7.287], [-2.088, 8.348, 8.444], [-6.263, 4.32, 8.835], [-2.087, 4.028, 8.835], [2.044, 4.215, 9.096], [2.13, 8.307, 9.096], [-3.946, 8.387, 10.136], [-0.229, 8.307, 10.136], [-4.175, 4.172, 10.304], [-0.168, 4.081, 10.552], [-8.182, 4.264, 10.553], [-3.335, 6.344, 11.566], [-0.842, 10.35, 11.567], [-1.099, 6.312, 11.586], [-3.077, 10.381, 11.587], [-0.001, 2.085, 12.418], [-5.024, 8.74, 14.082], [0.847, 7.947, 14.084], [-2.089, 8.344, 14.122], [-5.441, 5.824, 14.118], [-2.911, 2.514, 14.119], [3.738, 7.538, 14.119], [0.433, 4.976, 14.118], [-3.745, 7.039, 14.106], [-0.432, 9.65, 14.108], [-3.37, 10.016, 14.124], [-0.807, 6.671, 14.122], [-6.623, 7.532, 14.145], [2.445, 9.154, 14.145], [-5.87, 2.955, 14.219], [-2.481, 5.383, 14.22], [-7.053, 4.541, 14.185], [-1.298, 3.796, 14.186], [-4.177, 4.169, 14.245], [2.086, 6.256, 14.237], [-2.088, 8.344, 16.242], [-2.906, 2.483, 16.256], [0.409, 4.983, 16.245], [3.762, 7.529, 16.242], [-5.446, 5.856, 16.253], [-4.982, 8.742, 16.252], [0.805, 7.946, 16.258], [-6.676, 7.514, 16.223], [2.499, 9.173, 16.222], [-3.755, 7.082, 16.241], [-0.422, 9.606, 16.24], [-1.258, 3.752, 16.238], [-7.094, 4.585, 16.241], [-2.483, 5.448, 16.286], [-1.694, 11.238, 16.284], [-3.355, 10.01, 16.253], [-0.822, 6.676, 16.25], [2.086, 6.256, 16.24], [-4.176, 4.17, 16.253], [-0.001, 2.082, 16.331], [-2.506, 5.418, 18.402], [-2.929, 2.502, 18.398], [0.838, 7.924, 18.385], [0.419, 5.007, 18.392], [-5.423, 5.836, 18.396], [-1.669, 11.268, 18.402], [-2.088, 8.343, 18.386], [-0.0, 2.082, 18.391], [-4.596, 11.68, 18.39], [-5.014, 8.763, 18.384], [-7.109, 4.59, 18.373], [-3.334, 10.008, 18.391], [-3.755, 7.1, 18.397], [-4.176, 4.17, 18.385], [2.501, 9.185, 18.376], [2.086, 6.257, 18.374], [-6.677, 7.503, 18.374], [-0.422, 9.586, 18.39], [-0.842, 6.68, 18.387], [-1.242, 3.748, 18.364], [-4.177, 4.169, 20.525], [-0.422, 9.593, 20.522], [-0.837, 6.674, 20.523], [-1.252, 3.752, 20.52], [-7.101, 4.585, 20.512], [-3.342, 10.014, 20.521], [-3.759, 7.095, 20.516], [2.504, 9.179, 20.51], [2.088, 6.255, 20.508], [-6.679, 7.508, 20.511], [-4.599, 11.673, 20.526], [-5.013, 8.766, 20.52], [-5.423, 5.839, 20.531], [-1.673, 11.266, 20.519], [0.84, 7.921, 20.519], [0.427, 5.012, 20.524], [0.001, 2.08, 20.513], [-2.094, 8.345, 20.524], [-2.509, 5.423, 20.516], [-2.933, 2.5, 20.523], [-1.676, 11.267, 22.65], [-2.089, 8.343, 22.646], [-2.506, 5.42, 22.635], [-2.921, 2.498, 22.633], [-4.592, 11.683, 22.664], [-5.013, 8.76, 22.665], [-5.431, 5.84, 22.653], [0.836, 7.925, 22.641], [0.421, 5.0, 22.649], [0.0, 2.079, 22.644], [2.092, 6.254, 22.64], [-6.683, 7.506, 22.644], [-7.097, 4.588, 22.645], [-3.346, 10.014, 22.647], [-0.833, 6.667, 22.659], [-1.25, 3.75, 22.671], [2.506, 9.174, 22.642], [-3.76, 7.094, 22.632], [-4.179, 4.169, 22.666], [-0.423, 9.6, 22.657]]}}], "notes_on_the_results": {"notes": ["in cell 2 the two interfaces together are rich in the semiconductor's anions, as the search could choose among a face's endings and add atoms; a real contact with fewer to draw on could have another barrier", "the search could add or remove atoms at the chemical potentials given, as if from a reservoir, and the interface energy includes what that gained; had the two crystals been their only source, with pure elements left over, the same cells would give 1.59 J/m², or less if those elements reacted in turn"]}, "run_times": ["structure search with the learned potential PET-MAD, 4 runs (117 to 224 atoms): 511 to 938 s each on 16 vCPUs (AMD EPYC, Intel Xeon).", "r²SCAN relaxation in our DFT code, 2 runs (184 to 224 atoms): 277 to 327 s each on 16 vCPUs (AMD EPYC, Intel Xeon).", "r²SCAN single point in our DFT code (184 atoms): 1,181 s on 16 vCPUs (AMD EPYC).", "r²SCAN single point in our DFT code (224 atoms): 221 s on 60 vCPUs (AMD EPYC)."]}